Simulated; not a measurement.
{"formula": "Rb3Sc2F9", "space_group": "R-3c", "property": "spin–orbit splittings at the band edges", "method": {"name": "r²SCAN with spin–orbit coupling", "program": "dft", "known_error": "In our tests on 11 semiconductors with no atom heavier than tellurium, r²SCAN's split-off energies were typically 5% under the measured ones (in Carrier and Wei, arXiv:cond-mat/0403409), while its gaps are usually too narrow, and its spin splittings have had only one test against measurement (Sakano et al., arXiv:1205.3005)."}, "notes": ["The bands, and so the gap, were made self-consistent with spin–orbit coupling, with no atom moved.", "The crystal has an inversion, which with time reversal keeps every level twofold, so no band's spins are split.", "The remaining notes are on the crystal's structure and ground state.", "The gap of a halide in r²SCAN is typically 25 to 35% too narrow, by our tests."], "values": {"r²SCAN_gap_without_the_coupling_eV": 7.44, "r²SCAN_gap_with_the_coupling_eV": 7.44, "valence_top_at": "Γ", "conduction_bottom_at": "Γ", "valence_spin_splitting_meV": 0, "valence_spin_splitting_coefficient_α_eV_Å": 0, "conduction_spin_splitting_meV": 0, "conduction_spin_splitting_coefficient_α_eV_Å": 0}, "structure": {"cell": {"a": 10.672, "c": 14.231}, "sites": [["Rb", "18e", 0.338, 0, 0.25], ["Sc", "12c", 0, 0, 0.1434], ["F", "18e", 0.8604, 0, 0.25], ["F", "36f", 0.0049, 0.1676, 0.4133]], "relaxed_in": "r²SCAN", "starting_structure": "a calculated one from the Alexandria database"}, "ground_state": {"method": "r²SCAN", "program": "dft", "energy_above_hull_meV_per_atom": 35, "magnetic_order": "none"}, "notes_on_the_results": {"notes": ["Without the coupling, neither edge is a threefold level that lies clear of the other bands, so no split-off energy is given."]}, "run_times": {"this_property": ["r²SCAN+SOC single point with band energies (28 atoms, 3×3×3 k-mesh, with a search for the band edges over many further k-points): 10 s on 16 vCPUs (AMD EPYC)."]}}